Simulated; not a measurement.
{"formula": "NiCr2TiO6", "space_group": "R3", "property": "relaxed structure and formation energy", "method": {"name": "r²SCAN+U (U = 2.4 eV on Ni, 1 eV on Cr and 1.4 eV on Ti)", "program": "dft", "known_error": "On oxides and halides with a U in our tests, it missed measured formation enthalpies by 0.03 eV per atom and volumes by 1% on average. Its competing phases and elements may have used any of our builds. Put on one zero, their energies agreed within 0.13 meV per atom in nine of ten, but about one magnetic run in fifty ended in another state."}, "notes": ["A learned potential took the relaxation's first steps, and DFT finished it. No distortion of lower symmetry was looked for, except any that an order of spins or orbitals brings, so the crystal may be unstable against one.", "The hull is built from a list of measured and predicted phases of these elements, in the same method. Most of those were relaxed by a learned potential and then loosely by DFT, which in a few left the potential's cell as it was.", "The energies of the metals with a U, and of O₂, F₂ and Cl₂, each have a shift that is fitted to measured formation enthalpies.", "A label such as Cr1 counts that element's sites, in the structure's order.", "The formation energy is relative to Ni's fitted energy, Cr's fitted energy, Ti's fitted energy and O₂'s fitted energy.", "Our list of phases has no other structure of this formula, so none was compared.", "In our tests on oxides, the gap in r²SCAN with a U missed measured ones by 0.5 eV on average, and was about as often too wide as too narrow.", "r²SCAN+U can choose the wrong magnetic order, or give one to a crystal that really has none."], "values": {"formation_energy_eV_per_atom": -2.413, "energy_above_hull_meV_per_atom": 16, "band_gap_eV": 2.59, "gap_is_direct": false, "least_direct_gap_eV": 2.63, "density_g_per_cm3": 5.14, "volume_Å3_per_atom": 9.91, "magnetic_order": "ferrimagnetic", "kind_of_order_is_decided_in_this_method": true, "net_moment_μB_per_formula_unit": 4.0, "dimensions_of_bonding": 3, "is_polar": true, "nearest_neighbours_Å": {"Ti–O": 1.89, "Cr–O": 1.96, "Ni–O": 2.01}, "neighbours": {"Ni": "6 O (3 at 2.01 and 3 at 2.15 Å) [NiO₆ octahedron, angles 79 to 103°]", "Cr1": "6 O (3 at 1.96 and 3 at 2.04 Å) [CrO₆ octahedron, angles 83 to 100°]", "Cr2": "6 O (3 at 1.99 and 3 at 2.00 Å) [CrO₆ octahedron, angles 81 to 97°]", "Ti": "6 O (3 at 1.89 and 3 at 2.06 Å) [TiO₆ octahedron, angles 77 to 104°]", "O1": "1 Ti at 1.89 Å, 2 Cr at 2.00 and 2.04 Å and 1 Ni at 2.15 Å", "O2": "2 Cr at 1.96 and 1.99 Å, 1 Ni at 2.01 Å and 1 Ti at 2.06 Å"}, "shortest_distances_of_other_pairs_Å": {"Cr–Ti": 2.75, "Ni–Cr": 2.77, "Cr–Cr": 3.66, "Ni–Ti": 3.67}, "lowest_mixture_of_other_formulas": [{"formula": "Cr2O3", "space_group": "R-3c", "share_of_atoms": 0.5, "formation_energy_eV_per_atom": -2.375, "structure_is_from": "the Materials Project"}, {"formula": "NiTiO3", "space_group": "R-3", "share_of_atoms": 0.5, "formation_energy_eV_per_atom": -2.482, "structure_is_from": "the Materials Project"}], "energy_above_that_mixture_meV_per_atom": 16}, "structure": {"cell": {"a": 5.01, "c": 13.675}, "sites": [["Ni", "3a", 0, 0, 0], ["Cr", "3a", 0, 0, 0.2029], ["Cr", "3a", 0, 0, 0.6997], ["Ti", "3a", 0, 0, 0.4987], ["O", "9b", 0.0013, 0.3136, 0.1072], ["O", "9b", 0.0416, 0.6777, 0.2697]], "relaxed_in": "r²SCAN+U (U = 2.4 eV on Ni, 1 eV on Cr and 1.4 eV on Ti)", "before_relaxation": {"source": "a calculated one from the Alexandria database", "space_group": "R3", "cell": {"a": 5.082, "c": 13.849}, "sites": [["Ni", "3a", 0, 0, 0], ["Cr", "3a", 0, 0, 0.203], ["Cr", "3a", 0, 0, 0.6999], ["Ti", "3a", 0, 0, 0.4985], ["O", "9b", 0.0053, 0.3162, 0.1069], ["O", "9b", 0.041, 0.6743, 0.2692]]}}, "notes_on_the_results": {"notes": ["Through its 6 O, Ni shares a face with 1 Cr, edges with 3 Cr, and corners with 3 Cr and 6 Ti. Through its 6 O, Cr1 shares a face with 1 Ni, edges with 3 Ti, and corners with 3 Ni and 6 Cr (Cr–O–Cr 133 to 136°). Through its 6 O, Cr2 shares a face with 1 Ti, edges with 3 Ni, and corners with 6 Cr (Cr–O–Cr 133 to 136°) and 3 Ti. Through its 6 O, Ti shares a face with 1 Cr, edges with 3 Cr, and corners with 6 Ni and 3 Cr.", "Occupations of the d shells' natural orbitals, out of 1 for each spin, with U = 1 eV on Cr and 2.4 eV on Ni and 1.4 eV on Ti: Ni, majority 1.00 × 2, 0.99 × 3 and minority 1.00, 0.99 × 2, 0.15 × 2; Cr1, majority 0.98, 0.97 × 2, 0.31 × 2 and minority 0.23 × 2, 0.09 × 3; Cr2, majority 0.98 × 3, 0.32 × 2 and minority 0.23 × 2, 0.09, 0.08 × 2; Ti, 0.30 × 2, 0.17, 0.16 × 2 in both spins.", "The band gap is indirect, from a point near k = (0.2, 0.17, 0.09) to a point near k = (0.03, 0.25, 1.09). Both edges of the gap belong to the majority spin. The least direct gap within one spin lies at a point near k = (0.05, 0.33, 1.1). Here k is in the reciprocal axes of the conventional cell."]}, "run_times": {"relaxation_and_ground_state": ["The learned potential PET-OMat, first guess at the structure, which DFT may not use (10 atoms): 10 s on 4 vCPUs (AMD EPYC).", "r²SCAN+U single point, 18 runs: from 6 s (10 atoms, 4×4×4 k-mesh, spin-polarised, light settings) to 36 s (20 atoms, 32 k-points, spin-polarised, light settings) on 4 vCPUs (AMD EPYC), summing to 6.0 min.", "r²SCAN+U single point, 2 runs (10 atoms, 432 k-points, spin-polarised): 12 to 14 s each on 16 vCPUs (AMD EPYC).", "r²SCAN+U relaxation, 2 runs (10 atoms, 98 k-points, spin-polarised): 8 s (5 steps) and 11 s (6 steps) on 16 vCPUs (AMD EPYC).", "r²SCAN+U single point with band energies, 3 runs (10 atoms, 432 k-points, spin-polarised): from 11 s (bands at 45 k-points) to 19 s (bands at 93 k-points) on 16 vCPUs (AMD EPYC), summing to 47 s.", "Together these used 49 vCPU-minutes."]}}